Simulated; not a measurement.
{"formula": "K3SmGa3B12S12I", "space_group": "P6_322", "property": "relaxed structure and ground state", "method": {"name": "PBEsol", "program": "VASP 6.6.1", "in_general": "The crystal is relaxed with density functional theory in VASP, a plane-wave PAW code, using PBEsol, a GGA functional, with spin. DFT starts from a learned potential's guess (PET-MAD or PET-OMat) where that lies near the starting structure, and from the starting structure too where the guess goes far. A few collinear magnetic orders are tried wherever a moment survives, and the relaxation keeps the starting symmetry unless such an order lowers it. All this is at 0 K, for perfectly ordered crystals, without zero-point energy, spin–orbit coupling, a Hubbard U or long-range dispersion forces. VASP gives the energies, forces and stresses, and our own optimiser moves the atoms and the cell, with the stress corrected for the finite cutoff.", "caveats": ["Sm's empty 4f level may really lie below the conduction band, and narrow the gap.", "Holding 4f in the core can leave false steps in formation energy against La and Lu, which keep it in the valence. We haven't measured them in PBEsol. A frozen 4f shell overstates the lanthanides' contraction. In our r²SCAN tests against measured cells, insulators' volumes were typically 2% too large with Pr or Nd and 1 to 2% too small with Dy to Tm, against 0.5% too large with Y, La or Lu.", "Spin–orbit coupling, which is left out, may narrow this gap. In our tests on 207 iodides, pooled over methods from PBE and r²SCAN to hybrids and G₀W₀, it took 0.2 eV off the gap in the median, and up to 0.5.", "Our PAW files hold the 4f electrons of Sm in the core, as those of a trivalent ion, so its 4f moments and levels are left out unless a method treats that shell by name."]}, "notes": ["Sm is calculated as trivalent, with its 4f electrons held in the core, so their moment and levels are left out.", "Holding 4f in the core can leave false steps in formation energy against La and Lu, which keep it in the valence. We haven't measured them in PBEsol. A frozen 4f shell overstates the lanthanides' contraction. In our r²SCAN tests against measured cells, insulators' volumes were typically 2% too large with Pr or Nd and 1 to 2% too small with Dy to Tm, against 0.5% too large with Y, La or Lu. Sm's empty 4f level may really lie below the conduction band, and narrow the gap."], "values": {"volume_Å3_per_atom": 20.74, "density_g_per_cm3": 2.8, "formation_energy_eV_per_atom": -0.819, "band_gap_eV": 2.5, "least_direct_gap_eV": 2.5, "magnetic_order_without_4f_moments": "none"}, "structure": {"cell": {"a": 12.936, "c": 9.159}, "sites": [["K", "6g", 0.7812, 0, 0], ["Sm", "2c", "1/3", "2/3", 0.25], ["Ga", "6g", 0.4607, 0, 0], ["B", "12i", 0.2051, 0.537, 0.7847], ["B", "12i", 0.2529, 0.5889, 0.6039], ["S", "12i", 0.068, 0.3936, 0.8194], ["S", "12i", 0.1578, 0.5056, 0.4439], ["I", "2b", 0, 0, 0.25]], "relaxed_in": "PBEsol", "starting_structure": "a measured one from the Crystallography Open Database", "before_relaxation": {"space_group": "P6_322", "cell": {"a": 12.921, "c": 9.318}, "sites": [["K", "6g", 0.7851, 0, 0], ["Sm", "2c", "1/3", "2/3", 0.25], ["Ga", "6g", 0.4618, 0, 0], ["B", "12i", 0.2034, 0.5358, 0.7832], ["B", "12i", 0.2504, 0.5879, 0.6062], ["S", "12i", 0.0645, 0.393, 0.8205], ["S", "12i", 0.1592, 0.5067, 0.4459], ["I", "2b", 0, 0, 0.25]]}}, "measured": ["Measured at an unlisted temperature: a = 12.921 Å and c = 9.318 Å (Guo et al., Chemical Communications, 2009; COD 7104623). The relaxed volume is 1.5% smaller. In the measured cell, the relaxed fractional coordinates put every atom within 0.05 Å of its measured place."], "notes_on_the_results": {"notes": ["Relaxed K₃SmGa₃B₁₂S₁₂I: space group P6_322, 64 atoms in the primitive cell, 20.74 Å³ per atom, 2.80 g/cm³", "Neighbours: K has 4 S (2 at 3.26 and 2 at 3.53 Å) and 2 I at 3.64 Å [2 more S at 4.01 Å]. Sm has 6 S at 2.81 Å [SmS₆ octahedron, angles 84 to 100°]. Ga has 4 S (2 at 2.24 and 2 at 2.35 Å) [GaS₄ tetrahedron, angles 103 to 117°]. B1 and B2 have 5 B at 1.76 to 1.81 Å and 1 S at 1.84 to 1.87 Å. S1 has 1 B at 1.84 Å, 1 Ga at 2.24 Å (B–S–Ga 96°) and 1 K at 3.53 Å. S2 has 1 B at 1.87 Å, 1 Ga at 2.35 Å (B–S–Ga 96°), 1 Sm at 2.81 Å and 1 K at 3.26 Å. I has 6 K at 3.64 Å.", "Formation energy: −0.819 eV per atom, from bcc K (space group Im-3m), rhombohedral Sm (space group R-3m), α-Ga (space group Cmce), α-rhombohedral B (space group R-3m), orthorhombic S₈ (space group Fddd) and solid I₂ (space group Cmce).", "Magnetism: no moments survive from a start with parallel spins. Sm's 4f moment is left out, since its 4f electrons are held in the core.", "Band gap (PBEsol): 2.50 eV, direct, at Γ. The conduction bands are as low at a point near k = (0, 0, 0.4), to within 0.01 eV. Spin–orbit coupling, which is left out, may narrow this gap. In our tests on 207 iodides, pooled over methods from PBE and r²SCAN to hybrids and G₀W₀, it took 0.2 eV off the gap in the median, and up to 0.5. Here k is in the reciprocal axes of the conventional cell."]}, "run_times": {"this_calculation": ["The learned potential PET-OMat, first guess at the structure, which DFT may not use (64 atoms): 14 s on 4 vCPUs (Intel Xeon).", "VASP, PBEsol single point, 2 runs (64 atoms): 6.4 min (2×2×2 k-mesh, spin-polarised, light settings) and 11 min (36 k-points) on 32 vCPUs (AMD EPYC).", "The learned potential PET-OMat, finite-difference Hessian to precondition DFT's relaxation (64 atoms): 12 s on 4 vCPUs (AMD EPYC).", "VASP, PBEsol relaxation (64 atoms, 2×2×2 k-mesh, 5 steps): 16 min on 32 vCPUs (AMD EPYC).", "VASP, PBEsol single point with band energies (64 atoms, 12 k-points, bands at 41 k-points): 24 min on 32 vCPUs (AMD EPYC).", "Together these used 30 vCPU-hours."]}}